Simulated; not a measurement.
{"formula": "W2NI8", "space_group": "P-1", "property": "band gap", "method": {"name": "HSE06, without phonons or spin–orbit coupling", "program": "dft", "known_error": "In our one test on a magnet of a 4d or 5d metal HSE06's gap was about 2 eV wider than the measured one, and in 44 magnetic insulators of 3d metals it missed by 0.7 eV on average."}, "notes": ["The least direct gap is taken within one spin.", "Spin–orbit coupling, which is left out, may narrow or close this gap.", "In our tests on 207 iodides, it took 0.2 eV off the gap in the median, and up to 0.5.", "HSE06's band edges were sought on its k-mesh, at points where the ground state's bands lie at or near their edges, and where its own levels pointed to a narrower gap. So a place that symmetry doesn't fix is usually taken from those bands, and is only rough.", "HSE06 with spin–orbit coupling isn't set up here for magnets.", "An atomic sphere holds only a third to three quarters of a 4d or 5d ion's spin.", "Coordinates of k are in the reciprocal axes of the conventional cell.", "The remaining notes are on the crystal's structure and ground state.", "The magnetic orders were compared without spin–orbit coupling, which is strong on W, and can change which is lowest.", "r²SCAN+U+rVV10 can choose the wrong magnetic order, or give one to a crystal that really has none."], "caution": "The crystal's structure or ground state is in some doubt; see the notes after the results.", "values": {"band_gap_eV": 0.46, "gap_type": "indirect", "valence_top_at": "near k = (0.25, −0.25, 0.17)", "conduction_bottom_at": "Γ", "least_direct_gap_eV": 0.54, "least_direct_gap_at": "Γ", "band_gap_with_spin_orbit_eV": null, "sizes_of_the_largest_moments_within_atomic_spheres_μB": {"W": 0.27, "N": 0.15}}, "structure": {"cell": {"a": 7.166, "b": 7.249, "c": 7.405, "alpha": 90.71, "beta": 97.7, "gamma": 97.56}, "sites": [["W", "2i", 0.041, 0.9119, 0.7777], ["N", "1a", 0, 0, 0], ["I", "2i", 0.1137, 0.7919, 0.409], ["I", "2i", 0.2009, 0.6142, 0.9044], ["I", "2i", 0.308, 0.2923, 0.2965], ["I", "2i", 0.3858, 0.1236, 0.8004]], "relaxed_in": "r²SCAN+U+rVV10 (U = 3 eV on W)", "starting_structure": "a guess, made by putting other elements into another crystal's structure, and relaxing or resizing it with learned potentials"}, "ground_state": {"method": "r²SCAN+U+rVV10", "program": "dft", "energy_above_hull_meV_per_atom": 105, "band_gap_eV": 0.0, "band_gap_with_spin_orbit_eV": 0.0, "magnetic_order": "ferromagnetic"}, "notes_on_the_results": {"notes": ["Both edges belong to the majority spin.", "The remaining notes are on the crystal's structure and ground state.", "A U works against bonds between atoms of Mo or W, and favours moments in their place. In this crystal, atoms of Mo or W have moments, and their polyhedra share edges or faces. Not all such neighbours really bond. But if these do, their moments, their couplings and the gap may be false, and a form with shorter bonds may be more stable.", "The crystal comes out as a metal with its U, which suits insulators: a U favours moments, and an order of charges or orbitals that would open a gap can be missed."]}, "run_times": {"this_property": ["HSE06 single point with band energies, 2 runs (11 atoms, 48 k-points, spin-polarised): 62 s (bands at 13 k-points) and 80 s (bands at 7 k-points) on 32 vCPUs (AMD EPYC).", "PBEsol+U single point, 3 runs (11 atoms, 8 k-points, spin-polarised): 20 to 28 s each on 4 vCPUs (Intel Xeon), summing to 68 s.", "PBEsol+U search for the lowest filling of the orbitals (11 atoms, 8 k-points, spin-polarised, light settings): 46 s on 4 vCPUs (Intel Xeon).", "HSE06 single point (11 atoms, 48 k-points, spin-polarised): 76 s on 32 vCPUs (AMD EPYC).", "Together these used 2.1 vCPU-hours."]}}